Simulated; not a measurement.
{"formula": "Nb6Ni16Ge7", "space_group": "Fm-3m", "property": "relaxed structure and formation energy", "method": {"name": "r²SCAN", "program": "dft", "known_error": "On alloys and other crystals with few anions or none in our tests, it missed measured formation enthalpies by 0.05 eV per atom and volumes by 1.5% on average. Its competing phases and elements may have used any of our builds. Put on one zero, their energies agreed within 0.13 meV per atom in nine of ten, but about one magnetic run in fifty ended in another state."}, "notes": ["A learned potential took the relaxation's first steps, and DFT finished it. No distortion of lower symmetry was looked for, except any that an order of spins or orbitals brings, so the crystal may be unstable against one.", "The hull is built from a list of measured and predicted phases of these elements, in the same method. Most of those were relaxed by a learned potential and then loosely by DFT, which in a few left the potential's cell as it was.", "In our tests the cohesive energies of 22 transition metals missed by 0.4 eV per atom on average, and a compound carries its elements' errors in proportion.", "The states at the Fermi level are averaged over about 0.1 eV.", "A label such as Ni1 counts that element's sites, in the structure's order.", "The formation energy is relative to bcc Nb, ferromagnetic fcc Ni and diamond Ge.", "Our list of phases has no other structure of this formula, so none was compared."], "structure": {"cell": {"a": 11.356}, "sites": [["Nb", "24e", 0.2967, 0, 0], ["Ni", "32f", 0.1172, 0.1172, 0.1172], ["Ni", "32f", 0.3324, 0.3324, 0.3324], ["Ge", "4a", 0, 0, 0], ["Ge", "24d", 0, 0.25, 0.25]], "relaxed_in": "r²SCAN", "before_relaxation": {"source": "a calculated one from the Materials Project", "space_group": "Fm-3m", "cell": {"a": 11.447}, "sites": [["Nb", "24e", 0.301, 0, 0], ["Ni", "32f", 0.1172, 0.1172, 0.1172], ["Ni", "32f", 0.3325, 0.3325, 0.3325], ["Ge", "4a", 0, 0, 0], ["Ge", "24d", 0, 0.25, 0.25]]}}, "values": {"formation_energy_eV_per_atom": -0.384, "energy_above_hull_meV_per_atom": 3, "cohesive_energy_eV_per_atom": 5.22, "band_gap_eV": 0.0, "states_at_fermi_level_per_eV_per_atom": 0.64, "unenhanced_sommerfeld_coefficient_mJ_per_K2_per_mol_of_atoms": 1.51, "density_g_per_cm3": 9.09, "volume_Å3_per_atom": 12.63, "magnetic_order": "none", "dimensions_of_bonding": 3, "is_polar": false, "nearest_neighbours_Å": {"Ni–Ge": 2.3, "Nb–Ni": 2.72}, "neighbours": {"Nb": "8 Ni (4 at 2.72 and 4 at 2.77 Å), 4 Ge at 2.89 Å and 4 Nb at 3.26 Å", "Ni1": "4 Ge (1 at 2.30 and 3 at 2.51 Å), 6 Ni (3 at 2.57 and 3 at 2.66 Å) and 3 Nb at 2.77 Å", "Ni2": "3 Ge at 2.32 Å, 6 Ni (3 at 2.57 and 3 at 2.65 Å) and 3 Nb at 2.72 Å [icosahedron]", "Ge1": "8 Ni at 2.30 Å [cube]", "Ge2": "8 Ni (4 at 2.32 and 4 at 2.51 Å) and 4 Nb at 2.89 Å [icosahedron]"}, "lowest_mixture_of_other_formulas": [{"formula": "NbNiGe", "space_group": "Pnma", "share_of_atoms": 0.476, "formation_energy_eV_per_atom": -0.529, "structure_is_from": "the Materials Project"}, {"formula": "Ni3Ge", "space_group": "Pm-3m", "share_of_atoms": 0.331, "formation_energy_eV_per_atom": -0.244, "structure_is_from": "the Materials Project"}, {"formula": "NbNi3", "space_group": "Pmmn", "share_of_atoms": 0.193, "formation_energy_eV_per_atom": -0.281, "structure_is_from": "the Materials Project"}], "energy_above_that_mixture_meV_per_atom": 3}, "notes_on_the_results": {"notes": ["The relaxed crystal is itself among the listed phases, one from the Materials Project, and the Materials Project or the COD lists a sample in its space group.", "No lower state came from starting with parallel or opposed spins."]}, "run_times": {"relaxation_and_ground_state": ["The learned potential PET-OMat, first guess at the structure, which DFT may not use (29 atoms): 8 s on 4 vCPUs (Intel Xeon).", "r²SCAN single point, 4 runs (29 atoms): from 14 s (5×5×5 k-mesh, light settings) to 26 s (3×3×3 k-mesh, spin-polarised) on 4 vCPUs (AMD EPYC), summing to 77 s.", "r²SCAN single point, 8 runs (spin-polarised, light settings): from 8 s (29 atoms, 5×5×5 k-mesh) to 49 s (58 atoms, 54 k-points) on 16 vCPUs (AMD EPYC), summing to 3.4 min.", "r²SCAN relaxation (29 atoms, 5×5×5 k-mesh, 6 steps): 16 s on 16 vCPUs (AMD EPYC).", "r²SCAN single point with band energies (29 atoms, 5×5×5 k-mesh, bands at 29 k-points): 19 s on 16 vCPUs (AMD EPYC).", "Together these used 69 vCPU-minutes."]}}